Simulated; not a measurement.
{"formula": "Ca2SiO4", "space_group": "I4/mmm", "property": "elastic stiffness", "method": {"name": "r²SCAN, from the stresses under strains of about 1% with the atoms relaxed, at 0 K", "program": "dft", "known_error": "In our tests of r²SCAN on semiconductors and insulators without moments, the bulk modulus was typically 6% from the measured one (167 crystals), and the shear modulus 4%, mostly too high (57)."}, "notes": ["The constants are the independent ones, in Voigt's notation, with x along a and y in the plane of a and b.", "The first three moduli are a polycrystal's, as Hill's means of Reuss's and Voigt's bounds, and they give the sound speeds and the Debye temperature. The hydrostatic bulk modulus is a single crystal's, in the limit of zero pressure. The minimum conductivity is Cahill's estimate of what vibrations alone would carry in the same solid fully disordered, at high temperature, and isn't the crystal's.", "An elastically stable crystal can still have unstable vibrations.", "The remaining notes are on the crystal's structure and ground state.", "The gap in r²SCAN is typically 20 to 30% too narrow, by our tests."], "structure": {"cell": {"a": 3.567, "c": 11.637}, "sites": [["Ca", "4e", 0, 0, 0.3538], ["Si", "2a", 0, 0, 0], ["O", "4c", 0, 0.5, 0], ["O", "4e", 0, 0, 0.1553]], "relaxed_in": "r²SCAN", "starting_structure": "a calculated one from the Materials Project"}, "values": {"bulk_modulus_GPa": 172, "shear_modulus_GPa": 112, "young_modulus_GPa": 276, "poisson_ratio": 0.23, "elastically_stable": true, "elastic_constants_GPa": {"C11": 291, "C12": 98.2, "C13": 114, "C33": 318, "C44": 111, "C66": 154}, "density_g_per_cm3": 3.86, "hydrostatic_bulk_modulus_GPa": 172, "bulk_modulus_bounds_GPa": [172, 172], "shear_modulus_bounds_GPa": [110, 114], "universal_anisotropy_index": 0.16, "bulk_over_shear_modulus": 1.54, "young_moduli_along_x_y_z_GPa": [237, 237, 251], "linear_compressibilities_along_x_y_z_per_TPa": [2.09, 2.09, 1.65], "longitudinal_sound_speed_km_per_s": 9.12, "transverse_sound_speed_km_per_s": 5.38, "mean_sound_speed_km_per_s": 5.96, "debye_temperature_K": 809, "minimum_lattice_thermal_conductivity_W_per_m_K": 2.3}, "measured": ["Measured on Ca2SiO4 (phase not stated): Young's modulus 140 GPa.", "Measured on Ca2SiO4 (P21/c): bulk modulus 103 GPa (powder).", "Measured on Ca2SiO4 (phase not stated): density 3.27 g/cm³ (monoclinic).", "Measured on Ca2SiO4 (larnite (β), P21/c): density 3.28 g/cm³ (measured specific gravity).", "Measured on Ca2SiO4 (orthorhombic): density 2.97 g/cm³ (second of two orthorhombic forms listed)."], "ground_state": {"method": "r²SCAN", "program": "dft", "energy_above_hull_meV_per_atom": 153, "magnetic_order": "none"}, "notes_on_the_results": {"notes": ["The remaining notes are on the crystal's structure and ground state.", "The crystal lies 153 meV per atom above another structure of this formula, a measured one (COD 9014595) in space group Pnma."]}, "run_times": {"this_property": ["r²SCAN relaxation in a fixed cell for the elastic constants, 5 runs (7 atoms, 243 k-points): from 5 s (3 steps) to 8 s (4 steps) on 4 vCPUs (AMD EPYC), summing to 34 s."]}}